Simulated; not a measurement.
{"material": "amorphous Si oxynitride with 56% N", "nominal_atomic_percent": {"N": 34.15, "O": 26.83, "Si": 39.02}, "how_its_cells_were_made": "The learned potential PET-MAD-S 1.6 cooled 6 melts of about 100 atoms (starting temperature 3900 to 4200 K) at 87 to 92 K/ps, with its pressure corrected to DFT's, to 45% of their starting temperature, and then to 300 K in a few ps. VASP, in r²SCAN+rVV10 without spin, then relaxed each glass's atoms and volume at 0 K. Springs kept the hot anions from pairing. So fast a quench leaves more disorder than a real glass has, and the composition may really crystallise or unmix.", "cell": "Number 4 of 6. One cell's values scatter about the glass's.", "atoms_in_the_cell": {"N": 34, "O": 27, "Si": 39}, "structure": {"method": "A learned potential's quench, last relaxed in r²SCAN+rVV10 by our DFT code.", "cubic_cell_side_angstrom": 10.633, "positions_angstrom": {"N": [[6.06, 3.9, 2.78], [2.78, 2.33, 1.13], [8.19, 3.83, 1.43], [0.87, 4.77, 7.66], [6.95, 10.36, 1.65], [2.24, 4.65, 1.36], [2.03, 7.42, 1.59], [6.04, 3.86, 7.86], [0.64, 1.78, 7.8], [4.52, 6.11, 2.91], [7.15, 2.56, 5.8], [8.93, 3.91, 4.12], [5.36, 4.8, 5.26], [6.13, 5.17, 10.61], [9.11, 3.56, 7.28], [5.07, 8.22, 1.79], [6.58, 7.43, 8.93], [0.76, 2.44, 2.86], [1.45, 10.59, 1.29], [7.52, 2.93, 9.65], [4.94, 1.91, 5.27], [0.73, 8.68, 4.04], [6.18, 7.69, 4.5], [8.5, 7.21, 0.3], [4.86, 7.12, 6.79], [9.44, 1.49, 0.92], [7.26, 6.24, 2.27], [9.72, 10.59, 2.83], [9.86, 2.0, 5.32], [2.5, 7.09, 8.26], [8.22, 5.52, 8.86], [9.19, 8.89, 5.38], [9.09, 8.18, 8.23], [6.85, 9.04, 6.91]], "O": [[3.16, 1.09, 7.01], [10.55, 6.38, 5.54], [8.79, 9.86, 10.56], [9.25, 7.41, 3.27], [2.73, 8.99, 10.37], [0.49, 10.62, 5.59], [3.34, 8.42, 3.66], [2.73, 1.1, 9.6], [6.88, 10.48, 4.63], [1.72, 9.85, 8.18], [10.14, 3.4, 9.78], [4.72, 9.88, 5.73], [0.19, 8.45, 10.58], [2.74, 0.1, 4.54], [2.52, 8.46, 6.07], [9.08, 0.19, 7.25], [10.35, 5.79, 1.77], [4.27, 0.08, 0.96], [2.54, 5.85, 5.84], [0.89, 6.01, 10.13], [2.8, 4.44, 9.37], [0.92, 4.07, 4.92], [3.35, 3.64, 3.57], [4.34, 9.11, 8.46], [4.63, 3.12, 10.35], [7.37, 1.78, 3.31], [7.45, 6.29, 6.43]], "Si": [[8.6, 9.29, 6.96], [8.55, 0.03, 1.37], [2.27, 9.13, 4.6], [4.72, 4.56, 3.64], [1.48, 8.9, 0.79], [3.56, 7.45, 2.39], [5.96, 7.16, 2.88], [8.68, 3.14, 5.69], [3.13, 3.69, 0.14], [6.55, 1.43, 4.68], [5.96, 6.39, 5.7], [10.58, 3.37, 8.19], [1.02, 5.26, 6.0], [7.73, 3.32, 3.01], [8.85, 2.89, 0.14], [10.2, 9.94, 4.36], [10.5, 3.09, 4.17], [8.91, 6.63, 1.89], [1.78, 5.64, 8.85], [10.12, 7.63, 4.62], [0.16, 1.02, 1.95], [5.61, 8.27, 7.88], [9.3, 8.44, 10.0], [7.94, 6.88, 7.89], [2.24, 3.27, 2.42], [6.15, 9.22, 5.34], [5.93, 3.69, 9.62], [10.34, 0.99, 6.58], [7.24, 6.36, 10.06], [2.84, 0.76, 0.57], [7.82, 3.97, 8.29], [6.73, 4.8, 1.51], [3.85, 0.63, 5.62], [5.69, 3.35, 6.22], [2.05, 0.82, 8.16], [2.77, 8.73, 8.79], [1.19, 5.97, 1.09], [3.16, 7.1, 6.66], [5.5, 9.8, 1.4]]}}, "density": {"method": "The volume that VASP's r²SCAN+rVV10 gave after the learned potential's quench.", "known_error": "It was 4% from the measured density (root mean square) in 45 oxide glasses and dense films.", "g_per_cm3": 2.77}, "thermal_conductivity": {"method": "Calculated by the harmonic theory of Allen and Feldman, in r²SCAN+rVV10 without spin, by our plane-wave PAW DFT code. That relaxed the cell's atoms again at its volume, to 0.003 eV/Å, and found its force constants by perturbation theory, at 500 eV and Γ. They were interpolated to 4×4×4 wavevectors, with the long-ranged forces of the Born charges. A mode's diffusivity sums its couplings to the others by the heat flux, and we gave that sum's delta function a Gaussian's standard deviation of 1.8 meV, which is four spacings of the lower half of the modes. The modes have Bose–Einstein statistics, and the structure is frozen at every temperature. Anharmonicity, the long free paths of sound waves, any electrons' heat and a film's interfaces are left out.", "known_error": "It usually reads low, and it failed its check on films. For about 55 bulk oxide glasses at room temperature, it gave a median 0.8 of the measured value, and 0.65 to 1.1 for eight in ten. About a quarter of those were measured as diffusivities, which we multiplied by our own heat capacities. For 19 oxide and nitride films the median was 0.8 too, but that range was 0.5 to 1.6, and it predicted the changes between one laboratory's films no better than assuming none. In–Zn and In–Ga–Zn oxides read 0.45 to 0.75, and no oxide of Hf or Zr could be checked. Other temperatures are nearly unchecked, and the cold values can be much lower still, as Si₃N₄'s was at 100 K.", "cautions": ["Some of these results are doubtful; see the notes after them."], "at_300_k_w_per_m_k": 1.17, "along_x_y_and_z_at_300_k_w_per_m_k": [1.17, 1.19, 1.13], "by_temperature_w_per_m_k": {"100 K": 0.444, "150 K": 0.7, "200 K": 0.898, "250 K": 1.05, "300 K": 1.17, "400 K": 1.33, "500 K": 1.43, "600 K": 1.49}, "notes_on_the_results": {"cautions": ["In this cell, halving or doubling the Gaussian changes the value at 100 K by 11%."]}}, "dielectric_response": {"method": "Perturbation theory in r²SCAN+rVV10 by our DFT code, on a shifted 2×2×2 mesh, with the ions' part from the harmonic modes at Γ. One soft mode can dominate that part in a cell.", "known_error": "These weren't themselves checked against measurements. In 356 oxide cells both constants were a median 2% above those of a method in VASP, whose static constant erred by about 25% against measured oxides. That one was 1.6 to 1.8 times too high for five of nine films with much La or Zr, and only 0.4 to 0.6 of the four highest measured constants, those of Nb₂O₅, SrTa₂O₆, LaLuO₃ and a bismuth borate.", "electronic_dielectric_constant": 3.22, "static_dielectric_constant": 6.21, "mean_born_charges_e": {"N": -2.22, "O": -1.9, "Si": 3.25}}, "run_times": ["r²SCAN+rVV10 relaxation, perturbation theory with a field and Allen–Feldman sums in our DFT code (100 atoms): 417 s on 16 vCPUs (AMD EPYC)."]}